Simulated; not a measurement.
{"material": "amorphous B₀.₆Lu₀.₄O₁.₀₉N₀.₂₇ on SiGe", "family": "amorphous insulators on silicon, germanium and other cubic channels", "design": {"channel": "SiGe", "host": "B", "guest": "Lu", "share": 0.4, "nitrogen": 0.2}, "what": "one cell of amorphous B₀.₆Lu₀.₄O₁.₀₉N₀.₂₇", "formula": "Lu20B30N14O54", "method": "Quenched from the melt with the learned potential PET-MAD, which also gave the vibrations, and relaxed with its cell in r²SCAN (our DFT code). The gap with vibrations is from one snapshot, so its difference from the gap at rest is noisy. A gap is at Γ. It passes over one filled level for every 20 anions, and up to as many empty ones that are spread over fewer than ten atoms. The optical permittivity is from r²SCAN in VASP.", "check_against_measurements": {"summary": "This method failed its check, against internal photoemission from one group on 12 channels and photoemission from seven groups on silicon. Between channels, a change in the insulator's conduction edge over the channel's valence edge was 0.68 eV off (root mean square), where 0.5 was allowed and predicting no change gives 0.70. A change of insulator was 0.69 eV off for electrons, against 0.64, and 0.87 for holes, against 0.92. Without silica, both were about twice as far off as predicting no change. Against internal photoemission, the conduction edges of insulators other than silica lay 0.5 eV too low on silicon, on average, and 0.5 eV too high on germanium. Barriers for holes were 0.7 eV too high on average, and Al₂O₃'s and HfO₂'s on silicon 0.9 to 2.3 eV too high. Nine of the alloy channels weren't compared, SiGe among them. The channel's gap, which the barrier for electrons subtracts, is unchecked, as are the density, the permittivity and the bonds.", "properties": {}}, "caveats": ["By our own rule, a cell is partly crystallised if its cations' strongest Bragg peak is over half a perfect crystal's. Glassy ones have 0.15 to 0.4 of it, and some lie between.", "The hybrid's gaps of these glasses can miss those of real films by about 2 eV either way. Silica's is 9.9 eV against a measured 8.9 (Afanas'ev and Stesmans, 2000)."], "quench_ps": 14.7, "partly_crystallised": false, "density_g_cm3": 5.553, "optical_permittivity_zz": 3.072, "gap_ev": {"r2scan": 4.327, "hse06": 5.371, "dielectric_dependent_pbe0": 6.776, "dielectric_dependent_pbe0_with_vibrations": 6.205}, "cations": {"B": {"anions_around": 2.9, "median_bond_angstrom": 1.394}, "Lu": {"anions_around": 6.4, "median_bond_angstrom": 2.268}}, "largest_force_left_ev_angstrom": 0.06, "structure_from_learned_potential": {"lattice_angstrom": [[11.276, 0.0, 0.0], [0.0, 11.276, 0.0], [0.0, 0.0, 11.276]], "sites_fractional": [["Lu", 0.5771, 0.5122, 0.9271], ["B", 0.8061, 0.8548, 0.184], ["Lu", 0.5918, 0.6323, 0.2254], ["B", 0.9351, 0.6058, 0.0993], ["Lu", 0.523, 0.9134, 0.8429], ["O", 0.0531, 0.9607, 0.6558], ["O", 0.9846, 0.5445, 0.7887], ["O", 0.3821, 0.0544, 0.2719], ["O", 0.177, 0.2006, 0.9426], ["B", 0.3921, 0.1444, 0.3474], ["N", 0.0675, 0.6034, 0.0905], ["B", 0.7589, 0.4291, 0.4296], ["O", 0.3905, 0.1488, 0.0528], ["N", 0.278, 0.8316, 0.1931], ["Lu", 0.5525, 0.3572, 0.2937], ["B", 0.6428, 0.7815, 0.049], ["O", 0.6518, 0.9071, 0.4492], ["B", 0.7966, 0.5888, 0.934], ["N", 0.3134, 0.3616, 0.5525], ["Lu", 0.8721, 0.9412, 0.7234], ["O", 0.0374, 0.042, 0.3847], ["N", 0.7396, 0.515, 0.5128], ["N", 0.5534, 0.1003, 0.9187], ["O", 0.756, 0.9658, 0.1901], ["O", 0.7596, 0.0759, 0.4108], ["N", 0.375, 0.1514, 0.6094], ["Lu", 0.7498, 0.0682, 0.02], ["O", 0.1392, 0.7197, 0.3752], ["Lu", 0.1455, 0.3559, 0.4327], ["N", 0.7647, 0.3421, 0.3515], ["O", 0.935, 0.3719, 0.5726], ["O", 0.6992, 0.7231, 0.3563], ["B", 0.293, 0.4209, 0.1966], ["O", 0.7676, 0.29, 0.7361], ["O", 0.0131, 0.3915, 0.0931], ["O", 0.9165, 0.8283, 0.2201], ["O", 0.8713, 0.5673, 0.1888], ["O", 0.0985, 0.8805, 0.034], ["B", 0.0713, 0.1215, 0.3014], ["Lu", 0.8961, 0.2009, 0.4577], ["O", 0.221, 0.7743, 0.8431], ["Lu", 0.1874, 0.1833, 0.7538], ["Lu", 0.7926, 0.7143, 0.5192], ["B", 0.749, 0.74, 0.7748], ["B", 0.0225, 0.3183, 0.638], ["Lu", 0.8134, 0.4932, 0.7044], ["B", 0.762, 0.9683, 0.4597], ["B", 0.6103, 0.5614, 0.5025], ["Lu", 0.0926, 0.7694, 0.1945], ["O", 0.3893, 0.7256, 0.5213], ["O", 0.8514, 0.9087, 0.5175], ["O", 0.5451, 0.8421, 0.2819], ["O", 0.3219, 0.5162, 0.7026], ["B", 0.0957, 0.4781, 0.0967], ["O", 0.035, 0.2402, 0.3205], ["N", 0.5354, 0.5101, 0.4111], ["B", 0.5083, 0.1288, 0.0386], ["B", 0.3437, 0.7453, 0.2299], ["O", 0.8561, 0.1273, 0.6335], ["O", 0.3502, 0.9194, 0.9362], ["O", 0.7965, 0.095, 0.8261], ["O", 0.6992, 0.8506, 0.7717], ["B", 0.4971, 0.7345, 0.6008], ["B", 0.2652, 0.8832, 0.8583], ["O", 0.7732, 0.4733, 0.9641], ["B", 0.2969, 0.5209, 0.8253], ["B", 0.0821, 0.6425, 0.4528], ["N", 0.5633, 0.222, 0.732], ["O", 0.2985, 0.2021, 0.4102], ["O", 0.5902, 0.1383, 0.1285], ["O", 0.318, 0.32, 0.7724], ["Lu", 0.3451, 0.5592, 0.4426], ["O", 0.5682, 0.6842, 0.0375], ["Lu", 0.2744, 0.0027, 0.1081], ["O", 0.8371, 0.222, 0.0784], ["B", 0.6477, 0.321, 0.7313], ["B", 0.5466, 0.212, 0.8659], ["N", 0.5973, 0.6618, 0.5821], ["Lu", 0.3319, 0.3201, 0.9791], ["Lu", 0.5924, 0.0326, 0.2856], ["O", 0.3954, 0.6483, 0.2633], ["O", 0.5049, 0.1873, 0.3728], ["B", 0.469, 0.1869, 0.6675], ["O", 0.8866, 0.6509, 0.9917], ["B", 0.6281, 0.8191, 0.3629], ["B", 0.17, 0.9291, 0.6764], ["O", 0.2201, 0.9769, 0.7817], ["B", 0.3453, 0.8177, 0.6016], ["N", 0.4496, 0.8275, 0.677], ["B", 0.3347, 0.2392, 0.5251], ["O", 0.9487, 0.029, 0.0042], ["O", 0.1248, 0.0978, 0.1945], ["O", 0.9651, 0.8638, 0.8746], ["O", 0.1753, 0.5135, 0.8554], ["B", 0.807, 0.1693, 0.7335], ["O", 0.6304, 0.8866, 0.9957], ["O", 0.7323, 0.7643, 0.133], ["B", 0.3196, 0.3962, 0.6758], ["O", 0.3971, 0.3707, 0.1675], ["O", 0.625, 0.4606, 0.1522], ["O", 0.6244, 0.4354, 0.7414], ["N", 0.2292, 0.864, 0.589], ["Lu", 0.8085, 0.3942, 0.1444], ["O", 0.9809, 0.6907, 0.5003], ["N", 0.069, 0.3455, 0.7516], ["B", 0.074, 0.463, 0.7946], ["O", 0.2568, 0.4455, 0.3076], ["O", 0.5254, 0.315, 0.9268], ["B", 0.0034, 0.9271, 0.9726], ["O", 0.3798, 0.5152, 0.9097], ["O", 0.0817, 0.2264, 0.5765], ["O", 0.8478, 0.7284, 0.7006], ["Lu", 0.0252, 0.1984, 0.0607], ["O", 0.1346, 0.5386, 0.4842], ["Lu", 0.0616, 0.8778, 0.4792], ["Lu", 0.0644, 0.6939, 0.8959], ["O", 0.2159, 0.4377, 0.0999], ["N", 0.7228, 0.6357, 0.8431]]}, "structure_after_r2scan": {"lattice_angstrom": [[11.237, -0.042, -0.195], [-0.042, 11.09, -0.297], [-0.195, -0.297, 11.731]], "sites_fractional": [["Lu", 0.5709, 0.5224, 0.9132], ["B", 0.8012, 0.861, 0.1729], ["Lu", 0.5911, 0.6374, 0.2178], ["B", 0.9337, 0.6195, 0.1081], ["Lu", 0.5256, 0.9188, 0.8409], ["O", 0.0661, 0.9906, 0.6648], ["O", 0.9754, 0.5521, 0.798], ["O", 0.3908, 0.0553, 0.2535], ["O", 0.1604, 0.2083, 0.9463], ["B", 0.4006, 0.1389, 0.3397], ["N", 0.0656, 0.6122, 0.1064], ["B", 0.7577, 0.4324, 0.4261], ["O", 0.3916, 0.1507, 0.037], ["N", 0.2822, 0.8327, 0.1749], ["Lu", 0.5453, 0.3621, 0.2917], ["B", 0.6299, 0.7825, 0.0465], ["O", 0.672, 0.8934, 0.4707], ["B", 0.7926, 0.6029, 0.9424], ["N", 0.3036, 0.3247, 0.5683], ["Lu", 0.8782, 0.9492, 0.7228], ["O", 0.089, 0.9738, 0.3392], ["N", 0.7305, 0.5205, 0.5058], ["N", 0.5601, 0.1089, 0.9158], ["O", 0.7592, 0.9765, 0.1751], ["O", 0.7684, 0.0638, 0.4049], ["N", 0.4235, 0.1281, 0.5827], ["Lu", 0.7507, 0.0718, 0.0106], ["O", 0.1489, 0.7121, 0.3763], ["Lu", 0.1612, 0.3302, 0.4357], ["N", 0.7686, 0.3424, 0.3491], ["O", 0.9122, 0.3872, 0.5865], ["O", 0.7024, 0.7224, 0.3513], ["B", 0.291, 0.4106, 0.1948], ["O", 0.7742, 0.3037, 0.7515], ["O", 0.0142, 0.395, 0.1209], ["O", 0.9106, 0.8294, 0.2046], ["O", 0.8661, 0.5798, 0.1883], ["O", 0.0931, 0.8759, 0.0338], ["B", 0.085, 0.0853, 0.2931], ["Lu", 0.8817, 0.215, 0.4638], ["O", 0.2239, 0.7645, 0.8485], ["Lu", 0.1529, 0.1798, 0.7671], ["Lu", 0.7915, 0.7177, 0.5145], ["B", 0.7517, 0.7509, 0.7797], ["B", 0.0063, 0.3308, 0.6376], ["Lu", 0.8042, 0.5146, 0.699], ["B", 0.7753, 0.9651, 0.4656], ["B", 0.6015, 0.568, 0.494], ["Lu", 0.0935, 0.7973, 0.2085], ["O", 0.3798, 0.7195, 0.5301], ["O", 0.8734, 0.9164, 0.5208], ["O", 0.5513, 0.8557, 0.2972], ["O", 0.303, 0.4894, 0.7148], ["B", 0.0948, 0.4866, 0.1141], ["O", 0.0323, 0.1858, 0.3463], ["N", 0.5199, 0.5219, 0.4037], ["B", 0.511, 0.1341, 0.0297], ["B", 0.3419, 0.7403, 0.2024], ["O", 0.8366, 0.1343, 0.6323], ["O", 0.3603, 0.9126, 0.9394], ["O", 0.8179, 0.1078, 0.8263], ["O", 0.7083, 0.867, 0.7803], ["B", 0.4938, 0.7337, 0.6026], ["B", 0.2716, 0.8744, 0.8639], ["O", 0.7566, 0.492, 0.9767], ["B", 0.2848, 0.5118, 0.8302], ["B", 0.0841, 0.6339, 0.4441], ["N", 0.5737, 0.2256, 0.74], ["O", 0.3084, 0.1804, 0.4101], ["O", 0.5906, 0.1397, 0.1208], ["O", 0.3086, 0.2889, 0.7766], ["Lu", 0.3302, 0.5818, 0.4058], ["O", 0.5542, 0.6837, 0.0356], ["Lu", 0.2816, 0.0053, 0.0993], ["O", 0.8354, 0.2294, 0.0734], ["B", 0.6543, 0.3285, 0.739], ["B", 0.5495, 0.2201, 0.8648], ["N", 0.5968, 0.6704, 0.5755], ["Lu", 0.3282, 0.3227, 0.9761], ["Lu", 0.604, 0.0402, 0.2714], ["O", 0.3916, 0.6437, 0.239], ["O", 0.5129, 0.1892, 0.3634], ["B", 0.4981, 0.1754, 0.6589], ["O", 0.8885, 0.6619, 0.0014], ["B", 0.6353, 0.8219, 0.3716], ["B", 0.1743, 0.9338, 0.6902], ["O", 0.2257, 0.9711, 0.796], ["B", 0.3404, 0.81, 0.6145], ["N", 0.4476, 0.8213, 0.6856], ["B", 0.3494, 0.212, 0.5272], ["O", 0.9456, 0.0272, 0.0063], ["O", 0.133, 0.1014, 0.1872], ["O", 0.9728, 0.8668, 0.8659], ["O", 0.1659, 0.5118, 0.8656], ["B", 0.809, 0.1808, 0.7371], ["O", 0.6222, 0.8856, 0.9932], ["O", 0.7177, 0.7693, 0.1319], ["B", 0.3077, 0.3668, 0.6855], ["O", 0.3952, 0.3639, 0.1621], ["O", 0.6239, 0.4598, 0.1662], ["O", 0.6243, 0.4445, 0.7405], ["N", 0.2248, 0.8591, 0.6056], ["Lu", 0.8038, 0.4039, 0.1463], ["O", 0.9849, 0.6885, 0.4894], ["N", 0.0575, 0.35, 0.7494], ["B", 0.0619, 0.4673, 0.8004], ["O", 0.2586, 0.4199, 0.3051], ["O", 0.5237, 0.3256, 0.9242], ["B", 0.0024, 0.9262, 0.9696], ["O", 0.3723, 0.5117, 0.9106], ["O", 0.0564, 0.2389, 0.5687], ["O", 0.8362, 0.729, 0.6944], ["Lu", 0.023, 0.2022, 0.0685], ["O", 0.1327, 0.5254, 0.4667], ["Lu", 0.0703, 0.8745, 0.4879], ["Lu", 0.0708, 0.695, 0.9179], ["O", 0.2158, 0.4455, 0.1053], ["N", 0.7267, 0.6523, 0.8498]]}, "run_times": ["r²SCAN and HSE06 on the channel's crystal in our DFT code (8 atoms): 40 s on 16 vCPUs (AMD EPYC).", "melt, quench and vibrations of the glass with PET-MAD, 6 runs (118 atoms): 3,430 to 3,648 s each on 4 vCPUs (AMD EPYC).", "r²SCAN relaxation of the glass in our DFT code, 6 runs (118 atoms): 251 to 971 s each on 16 vCPUs (AMD EPYC, Intel Xeon).", "levels of the glass in our DFT code, once with HSE06 and twice with dielectric-dependent PBE0, 6 runs (118 atoms): 311 to 1,486 s each on 16 vCPUs (AMD EPYC, Intel Xeon).", "melt and quench of the insulator on the channel with PET-MAD, 10 runs (244 atoms): 1,081 to 1,973 s each on 16 vCPUs (AMD EPYC, Intel Xeon).", "r²SCAN relaxation of the stack in our DFT code, 10 runs (244 atoms): 252 to 911 s each on 16 vCPUs (AMD EPYC, Intel Xeon)."]}